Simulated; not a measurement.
{"film": "amorphous In–Ga–Zn oxide (In:Ga:Zn = 2:2:1)", "defect": "one added H", "method": "Plane-wave PAW DFT in VASP 6.6.1, with the potentials In_d, Ga_d_GW, Zn, O and H, at 450 eV, in a periodic amorphous cell of about 72 metal atoms, made self-consistent at the one k-point (¼, ¼, ¼). Each run begins with a rough one in PBEsol, which in a charged cell gives a BRMIX warning, as it starts from neutral atoms. Every run is a single point at a structure that r²SCAN relaxed in our DFT code, in a cell that a learned potential had quenched. A defect's structure is a minimum from a search about one site. It needn't be the lowest there, nor its charge the stable one. The cell has one defect for about 100 O, and a uniform background cancels any charge. Its O are matched to the perfect film's by the least movement, which also names any vacant site, and a distance from the defect is from the nearest of that site and its H. r²SCAN and LAK are meta-GGAs, and HSE06 is a screened hybrid. A quadrupole coupling, as NMR sees it, is C_Q = eQV_zz/h, where V_zz is the largest principal value in size of the electric field gradient at the nucleus, with the atoms at rest and no spin. η is that tensor's asymmetry, from 0 to 1, and near 1 the sign of C_Q means little. Q is 2.85783 for ²H, −25.58 for ¹⁷O, 772 for ¹¹⁵In, 107 for ⁷¹Ga and 122 for ⁶⁷Zn, in mb (Pyykkö, Mol. Phys. 116, 1328, 2018), the last good to 8%. The cores are frozen, so their polarisation is left out. The atoms described are any H, any hydroxyl's O, the nearest metal to any H on metal and, where electrons are trapped, the nearby metal or pair of metals whose spheres gain most s electrons in r²SCAN. Beside an H, those must also match the metals that hold the electrons in our DFT code. If that leaves no O or no metal, the most changed one is added, which is that within 4 Å whose 1s level the defect moves most, up or down. In, Ga and Zn count as bonded to O within 2.65, 2.35 and 2.5 Å, and to H within 2.45, 2.2 and 2.25, and H to O within 1.3.", "film's_making": "The film is modelled by 8 cubic, periodic and stoichiometric cells of 168 atoms, with no surface and no hydrogen of their own. A learned potential cooled each from a melt, at 10 K/ps from 1,900 to 700 K, at no pressure. r²SCAN relaxed the cells to zero pressure, though a cube keeps a shear stress of about 1 GPa, and aged them: it put a vacancy (neutral, and +2) or a proton at each O, or a hydride beside each metal atom, relaxed, undid that and relaxed again, and kept any form that was over 0.04 eV lower with no O–O or metal–metal bond. A wider search can still find lower ones. A sputtered or ALD film isn't made so, and its structure may differ.", "known_errors": "Against PySCF's r²SCAN with all electrons in 11 small molecules, the gradients at In, Ga and Zn were on average 10 to 12% too small with the usual potentials, and 2 to 4% with semicore ones, which free the next s and p shells. With either they were about 4% too small at O, and 3% too large at H. In four cells of amorphous InGaZnO₄, semicore potentials raised In's by 10%, Ga's by 9% and Zn's by 4%. No value here is corrected for that. In five defects' cells with the usual potentials, a cutoff of 600 eV or four k-points moved an element's in r²SCAN by under 1% on average. No larger cell was tried, and no second code has repeated a film.", "lab_check": "Against seven measured couplings of Zn, Ga and O in crystalline oxides and hydroxides, r²SCAN's median miss was 20%, which misses our bar of 15%, LAK's 20% and HSE06's 18%. r²SCAN's were 20 to 26% too small at three Ga, 43% at the one Zn, and up to 17% too large at three O. With semicore potentials, which we tried afterwards, its median miss was 18%. We found none at In or H, or in a film.", "series": "Quadrupole couplings: added H atoms in amorphous In–Ga–Zn oxide (In:Ga:Zn = 2:2:1)", "cell": {"name": "cell 7, site 162", "atoms_with_no_defect": "In28 Ga28 Zn14 O98", "side_Å": 12.85, "film's_density_g/cm³": 5.88}, "charge": "−1", "hydrogen_is": "a hydroxyl", "atoms_within_4_Å_of_the_defect_or_described_below,_by_their_numbers_in_this_cell,_xyz_in_Å": "H 168: 0.00 0.00 0.00; O 128: 0.28 -0.77 0.53; O 142: -0.81 1.60 0.05; Zn 66: -0.02 1.56 1.84; In 16: -1.42 -1.96 1.13; O 106: 0.20 -1.68 -2.08; In 24: 1.58 -2.27 -0.47; O 95: 2.09 1.67 0.86; O 162: 0.93 1.31 -2.38; Ga 52: 2.16 1.62 -1.06; O 86: 2.67 -0.24 -1.28; In 15: -2.84 1.12 -0.04; O 155: -2.14 0.24 -2.17; Ga 43: -1.63 -1.55 -2.11; Zn 57: 2.83 -0.01 1.62; O 98: -3.08 -0.71 0.84; Ga 51: 1.49 -0.50 -2.95; Ga 36: -0.79 3.30 -0.69; O 85: 0.11 -3.39 0.85; O 153: -2.02 -2.87 -0.82; O 161: 2.81 -1.98 1.35; In 27: -0.03 -0.18 3.80; In 6: -0.78 1.51 -3.61; O 88: -1.97 -1.54 3.12", "about_this_form": ["Its H is bonded as at charge +1, and metals nearby trap the two further electrons. Except in Ga-rich films with no In, such forms nearly always lie over their site's form at +1 in HSE06, even with the Fermi level at the conduction edge."], "nuclei": [{"nucleus": "²H of atom 168", "is": "a hydroxyl's H", "neighbours_(and_how_many_O_each_metal_has)": "nearest O at 0.980 and 1.79 Å; its O has In at 2.15 Å (5 O), In at 2.22 Å (7 O)", "C_Q_MHz": {"r²SCAN": 0.242, "LAK": 0.241, "HSE06": 0.244}, "η": {"r²SCAN": 0.04, "LAK": 0.04, "HSE06": 0.05}}, {"nucleus": "¹⁷O of atom 128", "is": "a hydroxyl's O", "neighbours_(and_how_many_O_each_metal_has)": "In at 2.15 Å (5 O), In at 2.22 Å (7 O); H at 0.980 Å", "from_the_defect_Å": 0.98, "in_the_perfect_film": "Zn at 1.91 Å (4 O), In at 2.09 Å (6 O), In at 2.14 Å (5 O)", "moved_from_there_Å": 1.42, "in_the_perfect_film_in_r²SCAN": {"C_Q_MHz": 3.08, "η": 0.52}, "C_Q_MHz": {"r²SCAN": -5.2, "LAK": -5.5, "HSE06": -5.22}, "η": {"r²SCAN": 0.89, "LAK": 0.81, "HSE06": 0.93}}, {"nucleus": "¹¹⁵In of atom 27", "is": "a metal with a share of the trapped electrons", "neighbours": "O at 2.08, 2.28, 2.32 and 2.46 Å; nearest metal Zn at 2.61 Å", "from_the_defect_Å": 3.8, "in_the_perfect_film": "O at 2.09, 2.09, 2.15, 2.22, 2.32 and 2.44 Å; nearest metal Ga at 3.14 Å", "moved_from_there_Å": 0.51, "s_electrons_gained_in_r²SCAN": 0.2, "in_the_perfect_film_in_r²SCAN": {"C_Q_MHz": -240, "η": 0.69}, "C_Q_MHz": {"r²SCAN": -332, "LAK": -340, "HSE06": -355}, "η": {"r²SCAN": 0.54, "LAK": 0.52, "HSE06": 0.51}}, {"nucleus": "⁶⁷Zn of atom 66", "is": "a metal with a share of the trapped electrons", "neighbours": "O at 1.92, 1.96 and 2.33 Å; nearest metal In at 2.61 Å", "from_the_defect_Å": 2.41, "in_the_perfect_film": "O at 1.87, 1.91, 1.92 and 2.12 Å; nearest metal Ga at 3.07 Å", "moved_from_there_Å": 0.37, "s_electrons_gained_in_r²SCAN": 0.05, "in_the_perfect_film_in_r²SCAN": {"C_Q_MHz": 27.9, "η": 0.74}, "C_Q_MHz": {"r²SCAN": 32.1, "LAK": 32.9, "HSE06": 33.0}, "η": {"r²SCAN": 0.3, "LAK": 0.34, "HSE06": 0.34}}], "other_atoms_within_4_Å": {"columns": "the atom (and its neighbours), its distance from the defect in Å, C_Q in MHz in the perfect film in r²SCAN, the same here in r²SCAN, LAK and HSE06, and η here in r²SCAN", "rows": ["O 142 (InGaZn) 1.79 4.32 3.93 3.71 4.09 0.18", "In 16 (5 O) 2.67 328 -264 -262 -279 0.82", "O 106 (InGa2) 2.68 5.19 -4.64 -4.46 -4.77 0.39", "In 24 (7 O, was 6 O) 2.81 -178 159 157 166 0.62", "O 95 (Ga2Zn2) 2.81 -3.18 3.39 3.27 3.52 0.74", "O 162 (InGa2) 2.87 -5.05 4.96 4.64 5.18 0.98", "Ga 52 (4 O) 2.90 25.6 25.1 25.2 25.8 0.69", "O 86 (InGa2Zn) 2.97 -2.36 -2.55 -2.46 -2.64 0.73", "In 15 (5 O) 3.06 256 247 247 262 0.94", "O 155 (In3Ga) 3.06 -3.22 -3.17 -3.08 -3.24 0.63", "Ga 43 (4 O) 3.09 25.1 19.2 19.2 19.7 0.54", "Zn 57 (4 O) 3.26 13.0 15.8 16.1 16.0 0.95", "O 98 (In3) 3.27 4.28 4.20 3.85 4.44 0.06", "Ga 51 (6 O) 3.34 -5.1 6.6 6.6 6.8 0.64", "Ga 36 (4 O) 3.47 -9.9 -13.7 -13.6 -14.1 0.58", "O 85 (In4) 3.50 2.02 -1.61 -1.59 -1.58 0.13", "O 153 (In3Ga) 3.60 -2.90 -2.82 -2.67 -2.92 0.80", "O 161 (InGaZn2) 3.70 4.71 3.84 3.59 4.01 0.56", "In 6 (6 O) 4.00 -134 -142 -139 -149 0.37", "O 88 (In4) 4.00 1.41 2.22 2.08 2.51 0.61"]}, "run_times": ["r²SCAN ground state, with core levels and field gradients, in VASP, 2 runs (168 to 169 atoms): 777 to 848 s each on 16 vCPUs (AMD EPYC).", "LAK ground state, with core levels and field gradients, in VASP (169 atoms): 937 s on 16 vCPUs (Intel Xeon).", "HSE06 ground state, with core levels and field gradients, in VASP (169 atoms): 2,482 s on 16 vCPUs (Intel Xeon)."]}